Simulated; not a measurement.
{"formula": "TaSbO5", "space_group": "C2/c", "property": "large polarons", "method": {"name": "r²SCAN, by Fröhlich's model and Feynman's solution of it, from the band masses, the Born charges and the vibrations at Γ", "program": "dft", "known_error": "In our tests on six simple semiconductors and halides, the electrons' coupling lay within 20% of the value that follows from measurements in five (listed by Devreese, arXiv:cond-mat/0004497) and was half of it in CuCl (whose measured phonon we took from memory), and holes, edges of d or f bands and compounds of Pb, Bi or Po weren't tested."}, "notes": ["Spin–orbit coupling is left out. Where an edge is made of the levels of Ta or Sb, other than s levels, it can change that carrier's mass severalfold, and the other values change with the mass.", "Masses are in electron masses, at the polar phonons' energy from each band edge, and α is the Fröhlich coupling. The model leaves out short-range forces, which can trap a carrier whatever its α.", "Here k is in the reciprocal vectors of the cell that is given.", "The remaining notes are on the crystal's structure and ground state.", "In a wide-gap oxide of Ti, V, Nb, Ta, Mo or W, the gap in r²SCAN is typically 0 to 15% below the measured edge of absorption, by our tests."], "caution": "Some of these results are doubtful; see the notes after them.", "values": {"electron_frohlich_coupling": 2.07, "electron_polaron_binding_meV": 152, "electron_polaron_mass_m_e": 1.0, "hole_frohlich_coupling": 3.55, "hole_polaron_binding_meV": 264, "hole_polaron_mass_m_e": 4.2, "mean_longitudinal_polar_phonon_meV": 71}, "structure": {"cell": {"a": 8.423, "b": 6.19, "c": 7.207, "beta": 115}, "sites": [["Ta", "4e", 0, 0.4673, 0.25], ["Sb", "4a", 0, 0, 0], ["O", "4e", 0, 0.1252, 0.25], ["O", "8f", 0.0129, 0.313, 0.9568], ["O", "8f", 0.2483, 0.4683, 0.3666]], "relaxed_in": "r²SCAN", "starting_structure": "a calculated one from the Alexandria database"}, "ground_state": {"method": "r²SCAN", "program": "dft", "energy_above_hull_meV_per_atom": 13, "magnetic_order": "none"}, "notes_on_the_results": {"notes": ["ε∞ is 4.49 and ε₀ is 21.7, and 1/ε∞ − 1/ε₀, as a mean over directions, is 0.174. The longitudinal polar modes that screen most lie between 41 and 118 meV.", "Electrons, at a point near k = (0, 0.8, 0): the conductivity mass is 0.67, and α uses ⟨√m⟩² = 0.69. Summed over the polar modes, α is 2.07, and with a mean phonon of 71 meV the length √(ħ/2mω) is 8.8 Å. The polaron is bound by 152 meV, and its mass is 1.0.", "Holes, at Γ: the conductivity mass is 1.9, and α uses ⟨√m⟩² = 2.0. Summed over the polar modes, α is 3.55, and with a mean phonon of 71 meV the length √(ħ/2mω) is 5.3 Å. The polaron is bound by 264 meV, and its mass is 4.2. So heavy a carrier, with so short a length, may really be a small polaron, which this model doesn't describe.", "The remaining notes are on the crystal's structure and ground state.", "The crystal lies 13 meV per atom above another structure of this formula, one from our own calculations in space group Cc."]}, "run_times": {"this_property": ["r²SCAN DFPT Γ-point phonons, permittivity and Born charges with their ground state (14 atoms, 60 k-points, further k-points of its own for the field's response): 25 s on 16 vCPUs (AMD EPYC).", "r²SCAN single point with band energies, 2 runs (14 atoms, 60 k-points): 8 s (bands at 98 k-points) and 13 s (bands at 196 k-points) on 16 vCPUs (AMD EPYC).", "Together these used 12 vCPU-minutes."]}}